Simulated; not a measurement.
{"series": "Au on In's site in different crystals, at a charge of 0, as a scatterer of heat", "what_changes": "the host, in order of its own conductivity", "about": "These values are gathered from the members' own records, and the series may have further members that aren't given here. A pair of members is compared in the methods that have both. The methods disagree on it if two put it in opposite orders, each by more than any stated margin, and it's otherwise too close to tell if one is within that margin. Signs are counted likewise. A percentage is null where the mean size is within the margin. Agreement between methods doesn't show that they're right.", "quantities": [{"quantity": "the thermal resistivity that 1e20 defects per cm³ add at 300 K, in m K/kW", "methods_and_checks": ["Each value is from VASP's force constants in that method, our T-matrix for one defect, and phono3py's Boltzmann equation, with our own sum over the three lowest branches. HSE06 and PBEsol take part of their force constants from r²SCAN, so the three aren't independent. Scattering by free carriers is left out, and for dopants that give them the measured added resistivity is typically four times r²SCAN's. For other impurities r²SCAN's is typically off by a factor of 1.6, either way. Both missed our pass mark of 1.5. Defects nearly always lower the conductivity, so the tally of signs says little here."], "members": [{"member": "In2O3", "note": "It's at 8a (0, 0, 0).", "r²SCAN": 11.1, "HSE06": 9.68, "PBEsol": 11.3}, {"member": "ordered InGaZnO4", "r²SCAN": 6.88, "HSE06": 6.27, "PBEsol": 7.21}, {"member": "InAs", "r²SCAN": 58.9, "HSE06": 63.2, "PBEsol": 51.1}, {"member": "InP", "r²SCAN": 62.8, "HSE06": 71.5, "PBEsol": 50.4}], "agreement": {"all methods": {"on_each_member's_sign": {"agree": 4, "disagree": 0}, "on_each_pair's_order": {"agree": 5, "disagree": 1}}, "HSE06 against r²SCAN": {"on_each_member's_sign": {"agree": 4, "disagree": 0}, "on_each_pair's_order": {"agree": 6, "disagree": 0}, "mean_difference": 2.74, "mean_absolute_difference_as_percent_of_the_mean_size": 10.8, "mean_absolute_difference_in_changes_between_members_as_percent_of_their_mean_size": 16.4}, "PBEsol against r²SCAN": {"on_each_member's_sign": {"agree": 4, "disagree": 0}, "on_each_pair's_order": {"agree": 5, "disagree": 1}, "mean_difference": -4.92, "mean_absolute_difference_as_percent_of_the_mean_size": 14.8, "mean_absolute_difference_in_changes_between_members_as_percent_of_their_mean_size": 21.4}}}, {"quantity": "the fall in the conductivity, as a mean over directions, at 300 K with 1e20 defects per cm³, in per cent", "methods_and_checks": ["Each value is from VASP's force constants in that method, our T-matrix for one defect, and phono3py's Boltzmann equation, with our own sum over the three lowest branches. HSE06 and PBEsol take part of their force constants from r²SCAN, so the three aren't independent. Scattering by free carriers is left out, and for dopants that give them the measured added resistivity is typically four times r²SCAN's. For other impurities r²SCAN's is typically off by a factor of 1.6, either way. Both missed our pass mark of 1.5. Defects nearly always lower the conductivity, so the tally of signs says little here."], "members": [{"member": "In2O3", "note": "It's at 8a (0, 0, 0).", "r²SCAN": 12.5, "HSE06": 10.6, "PBEsol": 12.1}, {"member": "ordered InGaZnO4", "r²SCAN": 14.5, "HSE06": 13.8, "PBEsol": 14.4}, {"member": "InAs", "r²SCAN": 59.9, "HSE06": 64.2, "PBEsol": 52.4}, {"member": "InP", "r²SCAN": 79.9, "HSE06": 83.4, "PBEsol": 72.5}], "agreement": {"margin": 1.0, "all methods": {"on_each_member's_sign": {"agree": 4, "disagree": 0}, "on_each_pair's_order": {"agree": 6, "disagree": 0}}, "HSE06 against r²SCAN": {"on_each_member's_sign": {"agree": 4, "disagree": 0}, "on_each_pair's_order": {"agree": 6, "disagree": 0}, "mean_difference": 1.3, "mean_absolute_difference_as_percent_of_the_mean_size": 6.2, "mean_absolute_difference_in_changes_between_members_as_percent_of_their_mean_size": 9.2}, "PBEsol against r²SCAN": {"on_each_member's_sign": {"agree": 4, "disagree": 0}, "on_each_pair's_order": {"agree": 6, "disagree": 0}, "mean_difference": -3.85, "mean_absolute_difference_as_percent_of_the_mean_size": 9.2, "mean_absolute_difference_in_changes_between_members_as_percent_of_their_mean_size": 11.8}}}, {"quantity": "the guest's mean stiffness against being moved alone, as a change in per cent from that of the atom that it replaces", "methods_and_checks": ["Each value is from VASP's force constants in that method, our T-matrix for one defect, and phono3py's Boltzmann equation, with our own sum over the three lowest branches. HSE06 and PBEsol take part of their force constants from r²SCAN, so the three aren't independent. Scattering by free carriers is left out, and for dopants that give them the measured added resistivity is typically four times r²SCAN's. For other impurities r²SCAN's is typically off by a factor of 1.6, either way. Both missed our pass mark of 1.5."], "members": [{"member": "In2O3", "note": "It's at 8a (0, 0, 0).", "r²SCAN": 59.0, "HSE06": 70.0, "PBEsol": 67.0}, {"member": "ordered InGaZnO4", "r²SCAN": 61.0, "HSE06": 73.0, "PBEsol": 70.0}, {"member": "InAs", "r²SCAN": -40.0, "HSE06": -42.0, "PBEsol": -27.0}, {"member": "InP", "r²SCAN": -46.0, "HSE06": -48.0, "PBEsol": -34.0}], "agreement": {"margin": 2.0, "all methods": {"on_each_member's_sign": {"agree": 4, "disagree": 0}, "on_each_pair's_order": {"agree": 5, "disagree": 0, "too_close_to_tell": 1}}, "HSE06 against r²SCAN": {"on_each_member's_sign": {"agree": 4, "disagree": 0}, "on_each_pair's_order": {"agree": 5, "disagree": 0, "too_close_to_tell": 1}, "mean_difference": 4.75, "mean_absolute_difference_as_percent_of_the_mean_size": 13.1, "mean_absolute_difference_in_changes_between_members_as_percent_of_their_mean_size": 13.1}, "PBEsol against r²SCAN": {"on_each_member's_sign": {"agree": 4, "disagree": 0}, "on_each_pair's_order": {"agree": 5, "disagree": 0, "too_close_to_tell": 1}, "mean_difference": 10.5, "mean_absolute_difference_as_percent_of_the_mean_size": 20.4, "mean_absolute_difference_in_changes_between_members_as_percent_of_their_mean_size": 4.3}}}]}